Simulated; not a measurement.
{"formula": "ZnGa2Al9", "space_group": "P4/mmm", "property": "relaxed structure and formation energy", "method": {"name": "r²SCAN", "program": "dft", "known_error": "On alloys and other crystals with few anions or none in our tests, it missed measured formation enthalpies by 0.05 eV per atom and volumes by 1.5% on average. Its competing phases and elements may have used any of our builds. Put on one zero, their energies agreed within 0.13 meV per atom in nine of ten, but about one magnetic run in fifty ended in another state."}, "notes": ["A learned potential took the relaxation's first steps, and DFT finished it. No distortion of lower symmetry was looked for, except any that an order of spins or orbitals brings, so the crystal may be unstable against one.", "The hull is built from a list of measured and predicted phases of these elements, in the same method. Most of those were relaxed by a learned potential and then loosely by DFT, which in a few left the potential's cell as it was.", "The states at the Fermi level are averaged over about 0.1 eV.", "A label such as Al1 counts that element's sites, in the structure's order.", "The formation energy is relative to hcp Zn, α-Ga and fcc Al.", "Our list of phases has no other structure of this formula, so none was compared."], "values": {"formation_energy_eV_per_atom": 0.052, "energy_above_hull_meV_per_atom": 52, "cohesive_energy_eV_per_atom": 3.24, "band_gap_eV": 0.0, "states_at_fermi_level_per_eV_per_atom": 0.34, "unenhanced_sommerfeld_coefficient_mJ_per_K2_per_mol_of_atoms": 0.8, "density_g_per_cm3": 3.88, "volume_Å3_per_atom": 15.95, "magnetic_order": "none", "dimensions_of_bonding": 3, "is_polar": false, "nearest_neighbours_Å": {"Al–Al": 2.8, "Zn–Al": 2.8, "Ga–Al": 2.82}, "neighbours": {"Zn": "12 Al (8 at 2.80 and 4 at 2.83 Å) [cuboctahedron]", "Ga": "12 Al (4 at 2.82, 4 at 2.83 and 4 at 2.85 Å) [cuboctahedron]", "Al1": "8 Al at 2.80 Å and 4 Zn at 2.83 Å [cuboctahedron]", "Al2": "4 Ga at 2.82 Å and 8 Al at 2.83 Å [cuboctahedron]", "Al3": "4 Ga at 2.83 Å and 8 Al (4 at 2.83 and 4 at 2.84 Å) [cuboctahedron]", "Al4": "2 Zn at 2.80 Å, 8 Al (2 at 2.80, 4 at 2.83 and 2 at 2.84 Å) and 2 Ga at 2.85 Å [cuboctahedron]"}, "shortest_distances_of_other_pairs_Å": {"Ga–Ga": 3.99, "Zn–Ga": 3.99, "Zn–Zn": 4.0}, "lowest_mixture_of_other_formulas": [{"formula": "Al", "share_of_atoms": 0.75}, {"formula": "Ga", "share_of_atoms": 0.167}, {"formula": "Zn", "share_of_atoms": 0.083}], "energy_above_that_mixture_meV_per_atom": 52}, "structure": {"cell": {"a": 3.999, "c": 11.968}, "sites": [["Zn", "1a", 0, 0, 0], ["Ga", "2g", 0, 0, 0.3334], ["Al", "1c", 0.5, 0.5, 0], ["Al", "2e", 0, 0.5, 0.5], ["Al", "2h", 0.5, 0.5, 0.3328], ["Al", "4i", 0, 0.5, 0.1641]], "relaxed_in": "r²SCAN", "before_relaxation": {"source": "a calculated one from the Alexandria database", "space_group": "P4/mmm", "cell": {"a": 4.04, "c": 12.214}, "sites": [["Zn", "1a", 0, 0, 0], ["Ga", "2g", 0, 0, 0.3335], ["Al", "1c", 0.5, 0.5, 0], ["Al", "2e", 0, 0.5, 0.5], ["Al", "2h", 0.5, 0.5, 0.3317], ["Al", "4i", 0, 0.5, 0.1648]]}}, "notes_on_the_results": {"notes": ["The relaxed crystal is itself among the listed phases, one from Alexandria.", "No moments survive from a start with parallel spins."]}, "run_times": {"relaxation_and_ground_state": ["The learned potential PET-MAD, first guess at the structure, which DFT may not use (12 atoms): 14 s on 4 vCPUs (AMD EPYC).", "r²SCAN single point, 4 runs (12 atoms): from 6 s (243 k-points, light settings) to 13 s (486 k-points) on 4 vCPUs (AMD EPYC), summing to 41 s.", "r²SCAN relaxation, 2 runs (12 atoms): 7 s (196 k-points, 6 steps) and 13 s (486 k-points, 8 steps) on 16 vCPUs (AMD EPYC).", "r²SCAN single point with band energies (12 atoms, 256 k-points, bands at 126 k-points): 6 s on 16 vCPUs (AMD EPYC).", "Together these used 11 vCPU-minutes."]}}